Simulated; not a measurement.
{"formula": "Mg4AuSn3", "space_group": "P4/mmm", "property": "plasma frequency and Fermi velocity", "method": {"name": "r²SCAN", "program": "The DFT code and BoltzTraP2 26.3.1", "known_error": "In our tests on 28 metals, its plasma frequencies missed the measured ones by 13% in the median and were mostly too high, most of all in the magnets Fe and FeSn, at 1.7 and 2.6 times the measured."}, "notes": ["BoltzTraP2 interpolated the bands from 1965 irreducible k-points. The sums over the Fermi surface are at 300 K, without spin–orbit coupling. The plasma frequency is Drude's, unscreened. All electrons are taken to have one mean free path λ, which isn't calculated. Correlations that make electrons heavier are left out.", "The remaining notes are on the crystal's structure and ground state.", "r²SCAN puts grey tin, the reference for Sn, about 0.1 eV per atom too far below white tin, the metal (against the real difference in Mehl et al., arXiv:2010.07168). So a metal's formation energy can be about 0.1 eV too high for each Sn atom, as our fit to measured intermetallics also finds, with a wide scatter. That changes its energy above the hull only where elemental Sn is a competing phase."], "caution": "Some of these results are doubtful; see the notes after them.", "structure": {"cell": {"a": 3.259, "c": 16.568}, "sites": [["Mg", "2g", 0, 0, 0.098], ["Mg", "2g", 0, 0, 0.3681], ["Au", "1c", 0.5, 0.5, 0], ["Sn", "1d", 0.5, 0.5, 0.5], ["Sn", "2h", 0.5, 0.5, 0.236]], "relaxed_in": "r²SCAN", "starting_structure": "a calculated one from the Alexandria database"}, "values": {"plasma_frequency_eV": 8.29, "rms_fermi_velocity_1e5_m_per_s": 12.9, "resistivity_times_mean_free_path_1e-16_ohm_m2": 9.74, "lowest_plasma_frequency_eV": 5.97, "highest_plasma_frequency_eV": 9.23, "resistivity_times_mean_free_path_along_best_axis_1e-16_ohm_m2": 8.18, "resistivity_times_mean_free_path_along_worst_axis_1e-16_ohm_m2": 15.7}, "ground_state": {"method": "r²SCAN", "program": "dft", "energy_above_hull_meV_per_atom": 116, "magnetic_order": "none"}, "notes_on_the_results": {"notes": ["The plasma frequency is 9.23 eV in the ab plane and 5.97 along c, with a root mean square of 8.29.", "The resistivity times λ is 8.18 × 10⁻¹⁶ Ω m² in the ab plane and 15.7 along c, with a harmonic mean of 9.74.", "These figures aren't quite converged: between the two densest k-meshes that were used, the lowest, the middle and the highest plasma frequency differ by 0.01, 0.36 and 0.36 eV, and their root mean square by 3%.", "A check of the slopes at some points suggests that the interpolation makes the plasma frequency about 5% too low."]}, "run_times": {"this_property": ["r²SCAN single point with band energies, 2 runs (8 atoms, 288 k-points): 32 s (bands at 56 k-points) and 41 s (bands at 128 k-points) on 4 vCPUs (Intel Xeon).", "r²SCAN single point with band energies, 7 runs (8 atoms, 288 k-points): from 8 s (bands at 304 k-points) to 96 s (bands at 1,965 k-points) on 16 vCPUs, summing to 2.9 min.", "BoltzTraP2, band interpolation and Boltzmann transport, 5 runs (8 atoms): from 9 s (6 bands, 56 irreducible k-points) to 31 s (7 bands, 1,965 irreducible k-points) on 4 vCPUs (AMD EPYC), summing to 81 s.", "Together these used 56 vCPU-minutes."]}}